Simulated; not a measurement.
{"formula": "Mo2CuGa5", "space_group": "Cmmm", "property": "optical response and colour of a metal", "method": {"name": "r²SCAN", "program": "dft", "known_error": "In our tests on 21 metals, its reflectance near 633 nm missed the measured one by 4 percentage points in the median, but by 19 to 28 in copper, TiN and AuAl₂, and in an earlier test by 38 in VN."}, "notes": ["The spectrum is that of independent particles, without local fields or spin–orbit coupling. The free electrons' damping isn't calculated, but taken as 0.1 eV. The transitions between bands are smeared by 0.1 eV, and their lifetimes, which would smooth peaks and dips, are left out.", "A reflectance is a flat surface's at normal incidence, and the colour is that of its mirror reflection in daylight. They and ε are means over polarisations. The film is free-standing and has that mean ε, and the sunlight is AM1.5G. The sphere is far smaller than the wavelength, and a value for a range is a mean over photon energy.", "The lowest plasmon is taken as the first energy at which ε₁ rises through zero with an ε₂ under 2, or under 5 if that zero is sharp. The strongest peak of energy loss can lie far higher. Over 8 eV ε₁ often grazes zero, so the plasmon can be many eV wide, and another zero could have counted. Its energy hasn't been tested against measurement."], "caution": "The crystal's structure or ground state is in some doubt; see the notes after the results.", "values": {"unscreened_plasma_energy_of_free_electrons_eV": 1.87, "least_unscreened_plasma_energy_over_polarisations_eV": 1.71, "polarisation_of_plasmon_and_onset": "along b", "lowest_plasmon_eV": 16.67, "interband_onset_eV": null, "reflectance_percent": {"450 nm": 50, "550 nm": 51, "633 nm": 50, "650 nm": 49}, "permittivity_at_633_nm": {"ε1": 25, "ε2": 19}, "interband_ε2": {"0.5 eV": 6.3, "0.75 eV": 9.9, "1 eV": 10, "1.25 eV": 11, "1.5 eV": 12, "2 eV": 20, "3 eV": 23, "5 eV": 18}, "colour_CIELAB": {"L*": 76, "a*": -1, "b*": 0, "C*": 1}, "sunlight_absorbed_by_an_opaque_piece_percent": 52, "daylight_through_a_10_nm_film_percent": 18, "width_of_hyperbolic_range_eV": 0.0, "absorption_of_a_small_sphere_in_water_um2_per_um3": {"400 to 700 nm": 5.7, "700 to 1350 nm": 1.9}, "mean_interband_ε2_from_800_to_2500_nm": 10}, "structure": {"cell": {"a": 5.269, "b": 8.333, "c": 5.271}, "sites": [["Mo", "2a", 0, 0, 0], ["Mo", "2c", 0.5, 0, 0.5], ["Cu", "2b", 0.5, 0, 0], ["Ga", "2d", 0, 0, 0.5], ["Ga", "8m", 0.25, 0.25, 0.2445]], "relaxed_in": "r²SCAN", "starting_structure": "a calculated one from the Open Quantum Materials Database"}, "ground_state": {"method": "r²SCAN", "program": "dft", "energy_above_hull_meV_per_atom": 72, "magnetic_order": "none"}, "notes_on_the_results": {"notes": ["The free electrons' plasma energy is 1.87 eV (1.7 along a, 2.1 along b and 1.8 along c). The plasmon is given for light polarised along b, where the crystal conducts best. That polarisation's ε₁ first rises through zero at 0.32 eV, but with an ε₂ of 14 that is too damped to count as a plasmon. The lowest zero that is sharp, or has little loss, is the plasmon at 16.67 eV.", "Up to 8 eV, the mean ε₂ of the transitions between bands has a local peak of 26 at 4.0 eV. For light polarised along b, the ε₂ of the transitions between bands is already over 1 at 0.3 eV, the lowest energy that is looked at, so no onset is given. A clear window, in which it stays under 1 just above the plasmon, is looked for only where the plasmon lies under 5 eV.", "At 633 nm, by axis, ε is 24 + 15i along a, 29 + 30i along b and 22 + 11i along c. Depending on the polarisation, it reflects 48% along a, 56% along b and 45% along c, a contrast of 11 points.", "The absorption of a small sphere of it in water has no strong, clear peak between 0.5 and 5 eV, but rises to 30 μm² per μm³ by 5 eV. The sphere's plasmon needs ε₁ near −3.5 and a small ε₂.", "From 4.15 eV to 4.64 eV, ε₁ is negative for one polarisation and positive for another. But to count as hyperbolic it has to be larger in size than ε₂ in both, and no such range is 0.05 eV wide. Within that stretch it comes nearest at 4.42 eV, where ε is −0.95 + 21i along a, 1.6 + 21i along b and −2.1 + 25i along c.", "The remaining notes are on the crystal's structure and ground state.", "Another structure of this formula, one from OQMD in space group P-4m2, lies 68 meV per atom below the crystal."]}, "run_times": {"this_property": ["r²SCAN single point with independent-particle optics (8 atoms, 512 k-points, 103 bands, k·p interpolation between the k-points): 48 s on 4 vCPUs (AMD EPYC)."]}}